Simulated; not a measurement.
{"formula": "LaY3O6", "space_group": "Ia-3", "property": "barrier to an ion's migration", "of": {"ion": "O", "charge": -2, "mechanism": "vacancy", "path": "the easiest"}, "method": {"name": "r²SCAN in a supercell, on paths from nudged elastic bands in the learned potential PET-MAD", "program": "The DFT code, with UPET 0.3.1 and ASE 3.30 for the paths", "known_error": "For doubly charged ions in crystals without moments we have compared only four barriers with measurements, which plain r²SCAN missed by 0.1 to 0.3 eV, three of them too low."}, "notes": ["The barrier is the least energy, above the lowest form of one isolated vacancy, at which the hops that were found join into an endless path. The energy to make the vacancy, its binding to other defects, and zero-point motion are left out.", "The supercell has 80 atoms and repeats every 10.8 Å, with the crystal's lattice held. The vacancy is made by removing O²⁻, against a uniform background charge, so no polaron goes with it.", "The potential's own values come from structures that the learned potential PET-MAD relaxed and DFT didn't. The potential was trained on r²SCAN, and has no notion of charge.", "Fixed settings of the search for hops, unless a run says otherwise: BFGS relaxes the defect's forms to 0.015 eV/Å or for 150 steps, whichever comes first. A band starts with 5 to 9 images between its ends, and has springs of 1 eV/Å² and the improved tangent. FIRE moves it to 0.3 eV/Å or for 25 steps, and then, with its top image climbing and looser limits for the others, to 0.04 eV/Å or for 80 steps. A band that passes a resting place is split there. A top image that hasn't settled is then moved on its own, by BFGS. A hop is given up if its ends relax to other places, if over 0.12 eV/Å is left on its top image, or if an atom jumps over 2.2 Å between images. In a larger cell BFGS relaxes each form and saddle to 0.01 eV/Å or for 110 steps, with a saddle kept from moving along its band. Any band still running 120 minutes into the search is stopped, and so is any relaxation at 180 minutes.", "Fixed settings of DFT's correction of a hop: it takes up to 10 quasi-Newton steps, which start from the potential's force constants and move no atom over 0.2 Å. They end once the next is predicted to change the energy by under 0.02 eV, or 0.06 after the last that is allowed, and that change is added. A saddle whose first forces reach 0.15 eV/Å (rms) is also tested by a step off it, if any step is left.", "The remaining notes are on the crystal's structure and ground state.", "The gap in r²SCAN is typically 20 to 30% too narrow, by our tests."], "caution": "Some of these results are doubtful; see the notes after them.", "values": {"barrier_eV": 0.71, "path_crosses_the_crystal": "in all three directions", "hops_calculated_in_DFT": [{"between": "two O sites", "length_Å": 2.89, "saddle_above_the_lowest_form_eV": 0.71}], "neighbours_of_the_moving_ion": {"at_the_limiting_saddle": "2 Y at 2.09 to 2.13 Å and 2 La at 3.00 to 3.19 Å", "nearest_other_atom_there": "O at 2.89 Å", "nearest_Y_there_had_they_not_moved": "1.74 to 1.89 Å", "nearest_Y_when_it_is_on_its_lattice_site": "3 at 2.25 to 2.40 Å"}, "by_the_learned_potential_alone": {"barrier_without_size_correction_eV": 0.82, "energies_along_the_limiting_hop_without_size_correction_eV": [0.0, 0.22, 0.62, 0.82, 0.63, 0.23, 0.01], "limiting_hop_bows_by_Å": 0.3}}, "structure": {"cell": {"a": 10.801}, "sites": [["La", "8a", 0, 0, 0], ["Y", "24d", 0.2787, 0, 0.25], ["O", "48e", 0.1046, 0.1466, 0.6312]], "relaxed_in": "r²SCAN", "starting_structure": "an ordered model of a disordered alloy, made by putting other elements into a structure from the Materials Project or the Crystallography Open Database and relaxing it with the learned potential PET-OMat"}, "ground_state": {"method": "r²SCAN", "program": "dft", "energy_above_hull_meV_per_atom": 26, "magnetic_order": "none"}, "notes_on_the_results": {"notes": ["The path also needs 1 other kind of hop, with a lower saddle, which this calculation left to the potential.", "The barrier isn't corrected for the strain between the defect and its periodic copies, which is often worth 0.1 eV. The potential's correction, from a cell of 320 atoms (18.7 Å), wasn't applied, since its energies, on structures that it relaxed and DFT didn't, shift there against each other by up to 0.12 eV, which for an anion's vacancy may come from a change of its charge in the potential, and not from strain. By a sum over point charges, the charge's interaction with its copies makes the barrier too high by about 0.4 eV divided by the static permittivity, which wasn't calculated.", "On the potential's vacancy and saddle, r²SCAN found forces of 0.34 eV/Å (rms). Relaxing them in r²SCAN moved atoms by up to 0.18 Å. That took 2 steps for the vacancy and 1 step for the saddle.", "In the supercell the potential has 0.82 eV for the saddle that limits its own easiest path, and on the same structures, with no atom moved, a second potential, PET-OMat, has 0.96 eV.", "The search follows a limited number of forms and hops, and can miss a lower path. Of 8 candidate hops, 6 were followed to a saddle."]}, "run_times": {"this_property": ["The learned potential PET-MAD, relaxations and nudged elastic bands for a vacancy's hops (79 atoms, at least 6 paths, minima and saddles relaxed again with 319 atoms): 6.5 min on 16 vCPUs (AMD EPYC).", "The learned potential PET-MAD, finite-difference Hessian to precondition DFT's steps, 2 runs (79 atoms): 1.9 min each on 4 vCPUs (AMD EPYC).", "r²SCAN single point, 5 runs (79 atoms, 1 k-point, charged cell): 28 to 33 s each on 4 vCPUs (AMD EPYC), summing to 2.6 min.", "Together these used 2.2 vCPU-hours."]}}